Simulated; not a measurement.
{"formula": "GdAuTe2", "space_group": "P-42_1m", "property": "relaxed structure and formation energy", "method": {"name": "r²SCAN+rVV10", "program": "our DFT code"}, "notes": ["A learned potential took the relaxation's first steps, and DFT finished it. No distortion of lower symmetry was looked for, except any that an order of spins or orbitals brings, so the crystal may be unstable against one.", "The values with spin–orbit coupling rest on a further run, with no atom moved and the spins started along c. All the others leave it out. In our tests on six compounds, our DFT code and VASP differed by 0.01 eV per atom on average in the coupling's effect on the formation energy.", "The hull is built from a list of measured and predicted phases of these elements, in the same method. Most of those were relaxed by a learned potential and then loosely by DFT, which in a few left the potential's cell as it was.", "In our tests the cohesive energies of 22 transition metals missed by 0.4 eV per atom on average, and a compound carries its elements' errors in proportion.", "The formation energy is relative to ferromagnetic hcp Gd, fcc Au and trigonal Te.", "Our list of phases has no other structure of this formula, so none was compared.", "Its gap is called direct or indirect in the zone of the magnetic cell, which is twice as large as the crystal's primitive cell and folds its bands.", "Without spin–orbit coupling, a narrow gap in r²SCAN+rVV10 of a compound of Sb, Te, Hg or Tl can be too wide as well as too narrow.", "With spin–orbit coupling a gap in r²SCAN+rVV10 is usually too narrow, so it needn't be nearer the real one than the gap without.", "r²SCAN+rVV10 can choose the wrong magnetic order, or give one to a crystal that really has none."], "caution": "Some of these results are doubtful; see the notes after them.", "structure": {"cell": {"a": 6.829, "c": 4.93}, "sites": [["Gd", "2c", 0, 0.5, 0.1729], ["Au", "2a", 0, 0, 0], ["Te", "4e", 0.1998, 0.6998, 0.6994]], "relaxed_in": "r²SCAN+rVV10", "before_relaxation": {"source": "a calculated one from the Alexandria database", "space_group": "P-42_1m", "cell": {"a": 6.861, "c": 5.011}, "sites": [["Gd", "2c", 0, 0.5, 0.1704], ["Au", "2a", 0, 0, 0], ["Te", "4e", 0.1991, 0.6991, 0.6985]]}}, "values": {"formation_energy_eV_per_atom": -0.991, "energy_above_hull_meV_per_atom": 59, "cohesive_energy_eV_per_atom": 4.27, "band_gap_eV": 0.5, "gap_is_direct": true, "least_direct_gap_eV": 0.5, "density_g_per_cm3": 8.8, "volume_Å3_per_atom": 28.74, "magnetic_order": "antiferromagnetic", "kind_of_order_is_decided_in_this_method": false, "net_moment_μB_per_formula_unit": 0.0, "formation_energy_with_spin_orbit_eV_per_atom": -0.979, "band_gap_with_spin_orbit_eV": 0.33, "dimensions_of_bonding": 3, "is_polar": false, "nearest_neighbours_Å": {"Au–Te": 2.87, "Gd–Te": 2.97}, "neighbours": {"Gd": "6 Te (2 at 2.97, 2 at 3.03 and 2 at 3.23 Å) and 4 Au at 3.52 Å [GdTe₆ octahedron, angles 73 to 104°]", "Au": "4 Te at 2.87 Å and 4 Gd at 3.52 Å [AuTe₄ tetrahedron, angles 105 to 118°]", "Te": "2 Au at 2.87 Å and 3 Gd (1 at 2.97, 1 at 3.03 and 1 at 3.23 Å)"}, "lowest_mixture_of_other_formulas": [{"formula": "Gd2Te5", "space_group": "Cmcm", "share_of_atoms": 0.438, "formation_energy_eV_per_atom": -1.224, "structure_is_by_analogy": true}, {"formula": "Gd2Te3", "space_group": "Pnma", "share_of_atoms": 0.312, "formation_energy_eV_per_atom": -1.648, "structure_is_from": "the Materials Project"}, {"formula": "Au", "share_of_atoms": 0.25}], "energy_above_that_mixture_meV_per_atom": 59}, "notes_on_the_results": {"notes": ["Through its 6 Te, Gd shares edges with 2 Gd and 4 Au, and corners with 8 Gd (Gd–Te–Gd 117 to 139°) and 4 Au. Through its 4 Te, Au shares edges with 4 Gd, and corners with 4 Gd and 4 Au (Au–Te–Au 114°).", "The relaxed crystal is itself among the listed phases, one from Alexandria.", "The magnetic order is undecided, since the lowest states are too close to rank with confidence.", "The gap depends on the order: in r²SCAN+rVV10 and on the same k-points, another state, with a net moment of 7.0 μB per formula unit, has a gap that is 0.14 eV narrower.", "Spin–orbit coupling changes the gap by at most a third, and on average narrows the direct gaps by under a third of the least one, so the bands are taken not to be inverted by it. Its band edges weren't searched for again with spin–orbit coupling, so its gap with that may be too wide."], "on_the_method": {"known_error": "On compounds with a large volume per atom in our tests, it missed measured formation enthalpies by 0.06 eV per atom and volumes by 1.7% on average. Its competing phases and elements may have used any of our builds. Put on one zero, their energies agreed within 0.13 meV per atom in nine of ten, but about one magnetic run in fifty ended in another state."}}, "run_times": {"relaxation_and_ground_state": ["The learned potential PET-OMat, first guess at the structure, which DFT may not use (8 atoms): 9 s on 4 vCPUs (Intel Xeon).", "Our DFT code, r²SCAN+rVV10 single point, 6 runs (spin-polarised): from 13 s (8 atoms, 48 k-points) to 37 s (8 atoms, 160 k-points) on 4 vCPUs, summing to 2.6 min.", "Our DFT code, r²SCAN+rVV10 single point (8 atoms, 192 k-points, spin-polarised): 3 s on one H100 GPU.", "Our DFT code, r²SCAN+rVV10 single point (16 atoms, 90 k-points, spin-polarised): 32 s on 16 vCPUs (AMD EPYC).", "Our DFT code, r²SCAN+rVV10 relaxation (8 atoms, 72 k-points, spin-polarised, 5 steps): 24 s on 4 vCPUs (Intel Xeon 6975P-C).", "Our DFT code, r²SCAN+rVV10 single point, 4 runs (8 atoms, spin-polarised, light settings): from 27 s (108 k-points) to 35 s (96 k-points) on 4 vCPUs (Intel Xeon), summing to 2.0 min.", "Our DFT code, r²SCAN+rVV10 single point, 4 runs (16 atoms, spin-polarised, light settings): from 14 s (45 k-points) to 58 s (48 k-points) on 16 vCPUs (Intel Xeon), summing to 2.1 min.", "Our DFT code, r²SCAN+rVV10 single point with band energies, 3 runs (16 atoms, spin-polarised): from 28 s (90 k-points, bands at 10 k-points) to 83 s (90 k-points, bands at 111 k-points) on 16 vCPUs (AMD EPYC), summing to 2.4 min.", "Our DFT code, r²SCAN+rVV10+SOC single point with band energies (16 atoms, 36 k-points, bands at 11 k-points): 11 min on 16 vCPUs (Intel Xeon).", "Together these used 4.7 vCPU-hours and 3 s of an H100."]}}